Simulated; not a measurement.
{"material": "P6₃/mmc Cr₂AlC(0001) on Pm-3m ScAl₃(111)", "family": "joints between two conductors", "design": {"substrate": "ScAl3", "film": "Cr2AlC", "fit": 1}, "method": "One abrupt interface between two stoichiometric slabs in vacuum, at 0 K, with the film strained to the substrate. Indices are on the axes of each space group's standard setting. Each crystal was relaxed beforehand in r²SCAN+rVV10 in VASP. The learned potential PET-MAD ranked its faces and endings, and with D3 chose the arrangement, and but for magnetic metals and some other magnets set the film's thinning and inner displacements and each slab's far face, which DFT holds as they are. r²SCAN+rVV10 in our DFT code (PAW, 480 eV, dipole correction) relaxed up to 6 Å on each side of the interface, and the same atoms of each slab alone, for up to three pairs of endings. The values are those of the pair with the highest work of separation less the cost of its two cuts, which is the potential's less what the bare slabs gain in DFT.", "check_against_measurements": {"summary": "The works were compared with published values for 30 pairs. The 6 pairs of solid elements, whose values rest on estimated surface energies, were 0.27 J/m² off (root mean square), but the 24 of a metal on a carbide, nitride or boride, mostly measured as liquid drops and then raised by 28% (the median by which the solid metals' calculated surface energies exceed their liquids' measured surface tensions), were 1.3 J/m² too high on average, and their differences hardly beat predicting none (1.15 against 1.26 J/m²). The work functions of 41 faces, nearly all of elements, were 0.31 eV off, and 0.11 eV too low on average. Works between other compounds, and the distance, are unchecked. About a fifth of the library was added after this comparison: most of its magnets, ordered alloys and semimetals, every crystal of over 24 atoms, and those with Pr, Nd or a noble gas.", "properties": {"work of separation": {"bar": "missed, with an error in a change of 1.18 J/m², against a bar of 0.45 and 1.44 for predicting no change", "least_change_taken_as_resolved": "1.45 J/m²"}, "contact potential": {"bar": "missed, with an error in a change of 0.41 eV, against a bar of 0.30 and 0.82 for predicting no change", "least_change_taken_as_resolved": "0.45 eV"}}}, "warnings": ["Cr₂AlC is taken to have no magnetic order, and so has no spin here, whether or not r²SCAN would give it a moment.", "Nothing tests how far the two crystals would react in time, or whether this interface could be grown. Other faces, endings or oxygen contents can give very different values."], "substrate": {"formula": "ScAl3", "space_group": "Pm-3m", "lattice_lengths_A": [4.079, 4.079, 4.079], "face": "(111)", "cells_in_the_ending": 1, "outer_planes_before_relaxing": "ScAl₃, ScAl₃ at 2.4 Å", "on_the_relaxed_bare_face": "each element's outermost atom lies at a depth of 0.0 Å for Al and 0.2 Å for Sc", "bare_work_function_eV": 4.36}, "film": {"formula": "Cr2AlC", "space_group": "P6_3/mmc", "lattice_lengths_A": [2.824, 2.824, 12.603], "face": "(0001)", "cells_in_the_ending": 1, "outer_planes_before_relaxing": "Cr, C at 1.1 Å, Cr at 2.1 Å", "on_the_relaxed_bare_face": "each element's outermost atom lies at a depth of 0.0 Å for Cr, 1.0 Å for C and 4.1 Å for Al", "note": "The lattice lengths are the unstrained crystal's, and the bare levels the strained film's.", "bare_work_function_eV": 4.67}, "fit": "4 cells of Cr₂AlC(0001) on 1 of ScAl₃(111), with [2-1-10] along [10-1], in 28.8 Å² and 52 atoms; the film is strained by +2.1% and +2.1% in the plane and −1.8% along its normal", "values": {"work_of_separation_J_per_m2": 4.73, "shortest_distance_across_A": 2.64, "contact_potential_eV": 0.32}, "standard_errors": {}, "definitions": {"work_of_separation_J_per_m2": "The energy to part the interface into two relaxed slabs, with the film still strained.", "shortest_distance_across_A": "The shortest distance between an atom of the substrate and one of the film.", "contact_potential_eV": "The film's work function less the substrate's, on the bare faces that join."}, "search": ["the learned potential PET-MAD, with D3's dispersion, relaxed 32 placings of 2 pairs of endings, and has a work of separation of 4.70 J/m² for this one", "ScAl₃ ends, before relaxing and in one cell of its face, in ScAl₃, ScAl₃ at 2.4 Å", "Cr₂AlC ends, before relaxing and in one cell of its face, in Cr, C at 1.1 Å, Cr at 2.1 Å"], "other_endings": ["in the same DFT with Cr₂AlC ending in Al, Cr at 2.1 Å, which ranks 1.70 J/m² behind: contact potential +0.16 eV and work of separation 2.97 J/m², with a bare work function of 4.52 eV for Cr₂AlC and Al–Al nearest across (its joined cell's furthest atom, of Al, moved 0.07 Å)"], "bonding": "shortest distance across 2.64 Å (Cr–Al, the film's atom first); contacts within 1.17 times their covalent radii and 0.7 Å of both atoms' shortest: Cr–Al 31.2 per nm² at 2.64–2.67 Å, Cr–Sc 10.4 per nm² at 2.82–2.83 Å", "structure": {"cell_A": [[5.769, 0.0, 0.0], [-2.885, 4.996, 0.0], [0.0, 0.0, 35.84]], "symbols": "Sc Al Al Al Sc Al Al Al Sc Al Al Al Sc Al Al Al Sc Al Al Al Al Cr C Cr Al Cr C Cr Al Cr C Cr Al Cr C Cr Al Cr C Cr Al Cr C Cr Al Cr C Cr Al Cr C Cr", "substrate_atoms": 20, "positions_from_the_learned_potential_A": [[-0.0, 3.33, 6.94], [4.31, 0.85, 6.85], [2.88, 3.31, 6.85], [1.46, 0.85, 6.85], [5.77, 0.0, 9.32], [1.45, 2.49, 9.25], [2.88, 0.01, 9.25], [4.31, 2.49, 9.25], [2.88, 1.67, 11.63], [-1.44, 4.16, 11.63], [-0.0, 1.67, 11.63], [1.44, 4.16, 11.63], [-0.0, 3.33, 13.98], [4.31, 0.84, 13.98], [2.89, 3.31, 13.98], [1.46, 0.84, 13.98], [-2.88, 5.0, 16.22], [1.42, 2.51, 16.44], [0.0, 4.97, 16.44], [-1.42, 2.51, 16.44], [1.44, 2.49, 28.99], [0.0, 1.66, 26.85], [0.0, 3.32, 25.82], [1.45, 2.49, 24.76], [0.0, 1.66, 22.68], [1.46, 2.48, 20.61], [0.0, 3.33, 19.59], [0.0, 1.68, 18.53], [4.33, 2.49, 28.99], [2.89, 1.66, 26.85], [2.89, 3.32, 25.82], [4.33, 2.49, 24.76], [2.89, 1.66, 22.69], [4.31, 2.48, 20.61], [2.89, 3.32, 19.55], [2.89, 1.66, 18.45], [-0.0, 4.99, 28.99], [-1.44, 4.15, 26.85], [1.44, 0.82, 25.82], [0.0, 4.99, 24.76], [-1.44, 4.16, 22.68], [2.89, 0.01, 20.61], [1.45, 0.83, 19.55], [-1.42, 4.15, 18.53], [2.88, 4.99, 28.99], [1.44, 4.15, 26.85], [4.33, 0.82, 25.82], [2.89, 4.99, 24.76], [1.45, 4.16, 22.68], [-2.88, 4.99, 20.6], [4.32, 0.83, 19.55], [1.43, 4.15, 18.53]], "relaxed_positions_A": [[-0.0, 3.33, 6.94], [4.31, 0.85, 6.85], [2.88, 3.31, 6.85], [1.46, 0.85, 6.85], [5.77, 0.0, 9.32], [1.45, 2.49, 9.25], [2.88, 0.01, 9.25], [4.31, 2.49, 9.25], [2.88, 1.67, 11.63], [-1.44, 4.16, 11.63], [0.0, 1.67, 11.63], [1.44, 4.16, 11.63], [0.0, 3.33, 13.99], [4.32, 0.84, 13.99], [2.89, 3.31, 13.99], [1.46, 0.84, 13.99], [-2.89, 5.0, 16.3], [1.41, 2.51, 16.47], [0.0, 4.95, 16.47], [-1.41, 2.52, 16.47], [1.44, 2.5, 28.98], [0.0, 1.66, 26.84], [0.0, 3.33, 25.81], [1.45, 2.49, 24.75], [0.0, 1.66, 22.69], [1.46, 2.49, 20.62], [0.01, 3.33, 19.61], [0.01, 1.68, 18.57], [4.33, 2.5, 28.98], [2.89, 1.66, 26.84], [2.89, 3.33, 25.81], [4.33, 2.49, 24.75], [2.89, 1.66, 22.69], [4.32, 2.49, 20.63], [2.89, 3.32, 19.57], [2.89, 1.66, 18.48], [0.0, 4.99, 28.98], [-1.44, 4.16, 26.84], [1.45, 0.83, 25.81], [0.01, 4.99, 24.75], [-1.44, 4.16, 22.69], [2.89, 0.01, 20.63], [1.45, 0.83, 19.57], [-1.42, 4.15, 18.57], [2.89, 4.99, 28.98], [1.45, 4.16, 26.84], [4.33, 0.83, 25.81], [2.89, 4.99, 24.75], [1.45, 4.16, 22.69], [-2.88, 4.99, 20.62], [4.33, 0.83, 19.57], [1.43, 4.15, 18.57]], "largest_force_eV_per_A": 0.018}, "run_times": ["structure search with the learned potential PET-MAD and D3 (52 atoms): 119 s on 16 vCPUs (Intel Xeon).", "r²SCAN+rVV10 relaxation of a slab in our DFT code, 5 runs (20 to 52 atoms): 29 to 132 s each on 16 vCPUs (AMD EPYC, Intel Xeon).", "r²SCAN+rVV10 single point of a slab in our DFT code, 5 runs (20 to 52 atoms): 12 to 39 s each on 16 vCPUs (AMD EPYC)."]}